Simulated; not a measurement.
{"formula": "MgZrN2", "space_group": "Pnma", "property": "large polarons", "method": {"name": "r²SCAN, by Fröhlich's model and Feynman's solution of it, from the band masses, the Born charges and the vibrations at Γ", "program": "dft", "known_error": "In our tests on six simple semiconductors and halides, the electrons' coupling lay within 20% of the value that follows from measurements in five (listed by Devreese, arXiv:cond-mat/0004497) and was half of it in CuCl (whose measured phonon we took from memory), and holes, edges of d or f bands and compounds of Pb, Bi or Po weren't tested."}, "notes": ["Masses are in electron masses, at the polar phonons' energy from each band edge, and α is the Fröhlich coupling. The model leaves out short-range forces, which can trap a carrier whatever its α.", "Here k is in the reciprocal vectors of the cell that is given.", "The remaining notes are on the crystal's structure and ground state.", "The gap in r²SCAN is typically 20 to 30% too narrow, by our tests."], "caution": "The crystal's structure or ground state is in some doubt; see the notes after the results.", "structure": {"cell": {"a": 6.426, "b": 4.468, "c": 7.4}, "sites": [["Mg", "4c", 0.0786, 0.25, 0.119], ["Zr", "4c", 0.0893, 0.25, 0.6308], ["N", "4c", 0.4172, 0.25, 0.6302], ["N", "4c", 0.4194, 0.25, 0.1154]], "relaxed_in": "r²SCAN", "starting_structure": "a calculated one from the Materials Project"}, "values": {"electron_frohlich_coupling": 1.15, "electron_polaron_binding_meV": 92, "electron_polaron_mass_m_e": 0.77, "hole_frohlich_coupling": 1.09, "hole_polaron_binding_meV": 88, "hole_polaron_mass_m_e": 0.64, "mean_longitudinal_polar_phonon_meV": 79}, "ground_state": {"method": "r²SCAN", "program": "dft", "energy_above_hull_meV_per_atom": 41, "magnetic_order": "none"}, "notes_on_the_results": {"notes": ["ε∞ is 6.20 and ε₀ is 21.8, and 1/ε∞ − 1/ε₀, as a mean over directions, is 0.108. The longitudinal polar modes that screen most lie between 48 and 95 meV.", "Electrons, at a point near k = (0, 0, 0.24): the conductivity mass is 0.61, and α uses ⟨√m⟩² = 0.66. Summed over the polar modes, α is 1.15, and with a mean phonon of 79 meV the length √(ħ/2mω) is 8.5 Å. The polaron is bound by 92.4 meV, and its mass is 0.77. With the band's anisotropy, the coupling is taken to add to the polaron's mass as α = 1.32 would in a round band. By direction and band, the masses run from about 0.35 to 1.3 or more, so one mass stands for them only roughly.", "Holes, at Γ: the conductivity mass is 0.49, and α uses ⟨√m⟩² = 0.61. Summed over the polar modes, α is 1.09, and with a mean phonon of 80 meV the length √(ħ/2mω) is 8.9 Å. The polaron is bound by 87.7 meV, and its mass is 0.64. With the band's anisotropy, the coupling is taken to add to the polaron's mass as α = 1.50 would in a round band. By direction and band, the masses run from about 0.22 to 1.3 or more, so one mass stands for them only roughly.", "The remaining notes are on the crystal's structure and ground state.", "The crystal lies 41 meV per atom above another structure of this formula, one from the Materials Project in space group I4_1/amd."]}, "run_times": {"this_property": ["r²SCAN DFPT Γ-point phonons, permittivity and Born charges with their ground state (16 atoms, 72 k-points, further k-points of its own for the field's response): 57 s on 16 vCPUs (AMD EPYC).", "r²SCAN single point with band energies (16 atoms, 54 k-points, bands at 106 k-points): 8 s on 16 vCPUs (AMD EPYC).", "r²SCAN single point with band energies, 2 runs (16 atoms, 54 k-points): 5 s (bands at 1 k-point) and 17 s (bands at 56 k-points) on 4 vCPUs (AMD EPYC).", "Together these used 19 vCPU-minutes."]}}